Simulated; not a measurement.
{"formula": "Mn3O4", "space_group": "I4_1/amd", "property": "the electronic and static permittivities, Born charges and optical vibrations at Γ", "method": {"name": "the dielectric response, starting from the crystal as relaxed in r²SCANh", "program": "our DFT code", "run_in": "PBEsol+U", "as_run": ["Perturbation theory here doesn't take r²SCANh with spin, so the crystal was relaxed again in PBEsol+U, with a U of 3.9 eV on Mn. Its cell is then 1.9% larger, and its gap on the k-mesh is 1.34 eV."], "in_general": "Perturbation theory gives the electronic permittivity and Born charges, without dispersion corrections. Where it can't take the ground state's functional, the crystal is relaxed in another. Harmonic vibrations give the ions' part. Against measurements, r²SCAN's electronic permittivity was typically 5% off (HSE06's 2%), at worst 31% high or 66% low, and the top frequency 3%. Across 120 crystals, r²SCAN's static permittivity was typically 4% off below 20, and 21% above. Our DFT code gives the electrons' response and force constants. A repeat uses VASP. Our own scripts take slopes where VASP gives only forces or Berry phases, impose symmetry and sum rules, find the modes, and apply Gonze and Lee's formulas.", "caveats": ["In our tests on other crystals, without a U, PBEsol's electronic permittivity was typically 10% above measurement, and more at narrow gaps."]}, "notes": ["Our DFT code calculated the response to a field and the vibrations at Γ by perturbation theory in PBEsol+U, for the relaxed crystal, in its magnetic order and averaged over that order's domains."], "values": {"electronic_permittivity": 5.7, "static_permittivity": 11.7, "refractive_index": 2.387, "birefringence": 0.309, "lowest_optical_vibration_at_Γ_in_cm⁻¹": 121, "highest_vibration_at_Γ_without_the_longitudinal_shift_in_cm⁻¹": 625, "highest_vibration_at_Γ_with_the_longitudinal_shift_in_cm⁻¹": 672}, "structure": {"origin_choice": 2, "cell": {"a": 5.743, "c": 9.44}, "sites": [["Mn", "4a", 0, 0.75, 0.125], ["Mn", "8d", 0, 0, 0.5], ["O", "16h", 0, 0.0281, 0.2576]], "relaxed_in": "r²SCANh", "starting_structure": "a measured one from the Crystallography Open Database"}, "notes_on_the_results": {"notes": ["Perturbation theory here doesn't take r²SCANh with spin, so the crystal was relaxed again in PBEsol+U, with a U of 3.9 eV on Mn. Its cell is then 1.9% larger, and its gap on the k-mesh is 1.34 eV. In our tests on other crystals, without a U, PBEsol's electronic permittivity was typically 10% above measurement, and more at narrow gaps.", "Electronic permittivity ε∞, with the ions held: 6.18 in the plane of a and b and 4.74 along c, with a mean of 5.70. Well below the gap and above the vibrations, the mean gives a refractive index of 2.387, and the birefringence is 0.309, with the lower index for a field along c.", "Born charges in e, as means over directions: Mn1 +2.34, Mn2 +2.89 (principal values +1.96, +2.20 and +4.51), O −2.03 (principal values −2.46, −2.02 and −1.61).", "Static permittivity, with the ions free and the cell held: 11.6 in the plane of a and b and 11.9 along c, with a mean of 11.7. Of the 5.99 that the ions add to the mean, 2.14 comes from the vibration at 489 cm⁻¹ (kinetic energy 66% O and 34% Mn), 1.97 from that at 281 cm⁻¹ (71% O and 29% Mn) and 0.51 from that at 237 cm⁻¹ (55% Mn and 45% O). The lowest vibration that adds 0.1 or more is at 121 cm⁻¹ (80% Mn and 20% O), and adds 0.11. The polar vibrations' mean frequency, weighted by what each adds and taken over inverse squares, is 297 cm⁻¹.", "Optical vibrations at Γ, without the longitudinal shift, run from 121 to 625 cm⁻¹, and number 39. The lowest one's kinetic energy is 80% Mn and 20% O, and the highest one's 100% O. With the field that a long polar wave brings, the highest frequency in any direction is 672 cm⁻¹, and that vibration's kinetic energy is 71% O and 29% Mn."]}, "run_times": {"this_calculation": ["Our DFT code, PBEsol+U single point, 4 runs (14 atoms, spin-polarised): from 6 s (32 k-points, light settings) to 18 s (4×4×4 k-mesh) on 4 vCPUs (AMD EPYC), summing to 48 s.", "Our DFT code, PBEsol+U single point (14 atoms, 245 k-points, spin-polarised): 20 s on 16 vCPUs (AMD EPYC).", "Our DFT code, PBEsol+U search for the lowest filling of the orbitals, 2 runs (14 atoms, 16 k-points, spin-polarised, light settings): 5 s each on 4 vCPUs (AMD EPYC).", "Our DFT code, PBEsol+U relaxation (14 atoms, 4×4×4 k-mesh, spin-polarised, 7 steps): 85 s on 16 vCPUs (AMD EPYC).", "Our DFT code, PBEsol+U single point with band energies, 3 runs (14 atoms, 245 k-points, spin-polarised): from 22 s (bands at 73 k-points) to 29 s (bands at 90 k-points) on 16 vCPUs (AMD EPYC), summing to 78 s.", "Our DFT code, PBEsol+U DFPT Γ-point phonons, permittivity and Born charges with their ground state (14 atoms, 144 k-points, 288-point k-mesh for the field's response in a reduced basis, spin-polarised): 27 min on 16 vCPUs (Intel Xeon).", "Together these used 8.2 vCPU-hours."]}}